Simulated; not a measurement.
{"formula": "LiCe5Te8", "space_group": "C2", "property": "magnetic ground state among collinear orders", "method": {"name": "r²SCAN+rVV10", "program": "dft", "known_error": "On compounds of Ce, Yb and the actinides in our tests, it told rightly whether a magnet has a net moment or is an antiferromagnet in 29 of 41, and gave moments to 30 of 43 that have no magnetic order. Its competing phases and elements may have used any of our builds. Put on one zero, their energies agreed within 0.13 meV per atom in nine of ten, but about one magnetic run in fifty ended in another state."}, "notes": ["The moments are spins alone, and a site's is that within a sphere whose radius is about 0.4 of its atom's shortest bond.", "A label such as Ce1 counts that element's sites, in the structure's order.", "The values with spin–orbit coupling rest on a further run, with no atom moved and the spins started along c. All the others leave it out. A small change in Ce's spin doesn't show that the coupling matters little.", "r²SCAN leaves the 4f electron of trivalent Ce at the Fermi level, which can make an insulator a metal. A partly filled 4f shell has several states in r²SCAN, and a calculation can end in one that is up to 0.1 eV per atom above the lowest.", "The moment on Ce is the spin alone, without the orbital moment, which opposes the spin and is usually larger."], "caution": "Some of these results are doubtful; see the notes after them.", "structure": {"cell": {"a": 13.422, "b": 9.674, "c": 9.497, "beta": 134.95}, "sites": [["Li", "2a", 0, 0, 0], ["Ce", "2b", 0, 0.7949, 0.5], ["Ce", "4c", 0.1244, 0.4133, 0.8722], ["Ce", "4c", 0.2449, 0.1727, 0.6185], ["Te", "4c", 0.0725, 0.089, 0.7561], ["Te", "4c", 0.0752, 0.7331, 0.8963], ["Te", "4c", 0.1793, 0.3553, 0.2557], ["Te", "4c", 0.1835, 0.4978, 0.613]], "relaxed_in": "r²SCAN+rVV10", "starting_structure": "a calculated one from the Alexandria database"}, "values": {"magnetic_order": "ferrimagnetic", "kind_of_order_is_decided_in_this_method": true, "net_moment_μB_per_formula_unit": 1.0, "magnetisation_T": 0.027, "site_moments_μB": {"Ce1": 1.03, "Ce3": 1.04, "Ce2": -1.04}, "with_spin_orbit": {"sizes_of_spin_moments_μB": {"Ce": 1.03}, "net_spin_moment_μB_per_formula_unit": 0.99}, "without_it_on_the_same_k_points": {"sizes_of_spin_moments_μB": {"Ce": 1.04}, "net_spin_moment_μB_per_formula_unit": 1.0}, "list_of_orders_from_another_structure_or_filling": [{"order": "the ground state's order (spins opposed in all of the Ce2–Ce3 pairs at 4.37 Å, all at 4.40 Å, all of the Ce1–Ce2 pairs at 4.45 Å, all of the Ce2–Ce3 pairs at 6.49 Å, all of the Ce1–Ce2 pairs at 6.50 Å and all of the Ce2–Ce3 pairs at 6.53 Å)", "energy_meV_per_magnetic_atom": -0.7}, {"order": "spins opposed in all of the Ce2–Ce3 pairs at 4.37 Å, all at 4.40 Å, none of the Ce1–Ce2 pairs at 4.45 Å, all of the Ce2–Ce3 pairs at 6.49 Å, none of the Ce1–Ce2 pairs at 6.50 Å and all of the Ce2–Ce3 pairs at 6.53 Å", "energy_meV_per_magnetic_atom": -0.7}, {"order": "spins opposed in all of the Ce2–Ce3 pairs at 4.37 Å, none at 4.40 Å, half of the Ce1–Ce2 pairs at 4.45 Å, none of the Ce2–Ce3 pairs at 6.49 Å, half of the Ce1–Ce2 pairs at 6.50 Å and 2/3 of the Ce2–Ce3 pairs at 6.53 Å", "energy_meV_per_magnetic_atom": -0.5}, {"order": "parallel spins", "energy_meV_per_magnetic_atom": 0}]}, "ground_state": {"method": "r²SCAN+rVV10", "program": "dft", "energy_above_hull_meV_per_atom": 9}, "notes_on_the_results": {"notes": ["By their coarse meshes of k-points, the list's energies can be several meV off.", "The runs in the list of orders had another structure, spin state or filling of the orbitals than the ground state, so their energies don't measure the coupling of its spins.", "The crystal's relaxation began in space group I-4 with 14 atoms in the primitive cell, and didn't keep that symmetry.", "Spins are opposed in all of the Ce2–Ce3 pairs at 4.37 Å and in all at 4.40 Å. The pairs that Te bridges at over 140° are Ce–Te–Ce at 6.49 Å (158 to 164°), all opposed; Ce–Te–Ce at 6.53 Å (159 to 165°), 4/5 opposed; and Ce–Te–Ce at 6.56 Å (160°), all parallel.", "This is the lowest state found from 23 collinear starts. The list's distances and energies, per Ce, are from rougher runs with fewer k-points, on one structure close to the final one. With the two compared states relaxed and with the full k-points, this state lies 5.3 meV per Ce below parallel spins. The list leaves out further states, from −0.5 up.", "The starting structure's symmetry leaves electrons in a partly filled degenerate level, so strains that split it were tried too, and led to this state.", "Parallel spins gain 47 meV per Ce on leaving the crystal's symmetry, under which the electrons share a degenerate level's orbitals equally. That comes from filling some of those orbitals rather than others, together with the distortion, and mostly from the filling if the atoms hardly move. The comparison of the orders allows for it.", "Spin–orbit coupling, which the search of orders leaves out, splits an f shell's levels by itself, so the real crystal may gain nothing by distorting.", "Beside the open 4f shell of trivalent Ce, the gap in r²SCAN+rVV10 usually opens at the 4f levels, and one of this size was typically a third of HSE06's in our tests."]}}